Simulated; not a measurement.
{"formula": "Li7Sn3", "space_group": "P2_1/m", "property": "electric field gradients and quadrupole couplings", "method": {"name": "r²SCAN", "program": "dft", "known_error": "In our tests on 74 crystals, 83 quadrupole couplings of various elements lay typically 10% from the measured ones, and within 25% four times in five, though small ones can be far off."}, "notes": ["The gradients are for atoms at rest. Vzz is the tensor's principal value of largest size. A coupling is the size of eQVzz/h, for the isotope's tabulated quadrupole moment Q (Stone, IAEA, INDC(NDS)-0833, 2021). A site's number counts its element's sites in the structure's order.", "Spin–orbit coupling is left out, which can move the gradients at and beside Sn. In our tests it moved some heavy elements' by next to nothing, and Bi's in Bi₂Se₃ by over half."], "caution": "Some of these results are doubtful; see the notes after them.", "values": {"sites": {"Li1": {"Vzz_1e21_V_per_m2": -0.06, "asymmetry": 0.53, "Vzz_axis": "along b", "isotope": "7Li", "quadrupole_coupling_size_MHz": 0.055, "highest_NQR_line_MHz": 0.029}, "Li2": {"Vzz_1e21_V_per_m2": -0.05, "asymmetry": 0.83, "Vzz_axis": "at 58° to its shortest bond (to Li)", "isotope": "7Li", "quadrupole_coupling_size_MHz": 0.046, "highest_NQR_line_MHz": 0.025}, "Li3": {"Vzz_1e21_V_per_m2": -0.03}, "Li4": {"Vzz_1e21_V_per_m2": 0.06, "asymmetry": 0.25, "Vzz_axis": "towards a neighbouring Sn", "isotope": "7Li", "quadrupole_coupling_size_MHz": 0.061, "highest_NQR_line_MHz": 0.031}, "Li5": {"Vzz_1e21_V_per_m2": 0.06, "asymmetry": 0.29, "Vzz_axis": "towards a neighbouring Sn", "isotope": "7Li", "quadrupole_coupling_size_MHz": 0.055, "highest_NQR_line_MHz": 0.028}, "Li6": {"Vzz_1e21_V_per_m2": -0.05, "asymmetry": 0.64, "Vzz_axis": "along c", "isotope": "7Li", "quadrupole_coupling_size_MHz": 0.048, "highest_NQR_line_MHz": 0.026}, "Li7": {"Vzz_1e21_V_per_m2": -0.03}, "Sn1": {"Vzz_1e21_V_per_m2": 10.3, "asymmetry": 0.98}, "Sn2": {"Vzz_1e21_V_per_m2": 13.8, "asymmetry": 0.44}, "Sn3": {"Vzz_1e21_V_per_m2": 14.0, "asymmetry": 0.38}}}, "structure": {"cell": {"a": 8.52, "b": 4.726, "c": 9.409, "beta": 106.06}, "sites": [["Li", "2e", 0.0041, 0.25, 0.3779], ["Li", "2e", 0.1858, 0.25, 0.1648], ["Li", "2e", 0.2026, 0.25, 0.6801], ["Li", "2e", 0.4005, 0.25, 0.9852], ["Li", "2e", 0.3994, 0.25, 0.4644], ["Li", "2e", 0.6042, 0.25, 0.2756], ["Li", "2e", 0.9936, 0.25, 0.8705], ["Sn", "2e", 0.5975, 0.25, 0.7745], ["Sn", "2e", 0.8026, 0.25, 0.5681], ["Sn", "2e", 0.8036, 0.25, 0.0827]], "relaxed_in": "r²SCAN", "starting_structure": "a measured one from the Crystallography Open Database"}, "ground_state": {"method": "r²SCAN", "program": "dft", "energy_above_hull_meV_per_atom": 0, "magnetic_order": "none"}, "notes_on_the_results": {"notes": ["At Sn1, Sn2 and Sn3, a coarser mesh of k-points may change the gradient by up to a quarter, or by 0.04 × 10²¹ V/m² where it is small.", "At Li3 the asymmetry comes out as 0.19, with Vzz along c, and 7Li's coupling and highest NQR line as 0.026 and 0.013 MHz. Only Vzz is given as a value, and it shows only that the gradient is near zero, since in a metal so small a one may be mostly the k-mesh's noise.", "At Li7 the asymmetry comes out as 0.49, with Vzz at 89° to its shortest bond (to Li), and 7Li's coupling and highest NQR line as 0.032 and 0.017 MHz. Only Vzz is given as a value, and it shows only that the gradient is near zero, since in a metal so small a one may be mostly the k-mesh's noise.", "Where the asymmetry is near 1, Vzz's sign and axis say little."]}, "run_times": {"this_property": ["r²SCAN single point with electric field gradients, 2 runs (20 atoms): 11 s (252 k-points) and 23 s (540 k-points) on 16 vCPUs (AMD EPYC)."]}}